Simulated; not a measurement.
{"formula": "Na4Ca2SiP4", "space_group": "Cc", "property": "electric field gradients and quadrupole couplings", "method": {"name": "r²SCAN", "program": "dft", "known_error": "In our tests on 74 crystals, 83 quadrupole couplings of various elements lay typically 10% from the measured ones, and within 25% four times in five, though small ones can be far off."}, "notes": ["The gradients are for atoms at rest. Vzz is the tensor's principal value of largest size. A coupling is the size of eQVzz/h, for the isotope's tabulated quadrupole moment Q (Stone, IAEA, INDC(NDS)-0833, 2021). A site's number counts its element's sites in the structure's order.", "The remaining notes are on the crystal's structure and ground state.", "The gap in r²SCAN is typically 20 to 30% too narrow, by our tests."], "caution": "Some of these results are doubtful; see the notes after them.", "values": {"sites": {"Na1": {"Vzz_1e21_V_per_m2": -1.14, "asymmetry": 0.76, "Vzz_axis": "at 14° to its shortest bond (to P)", "isotope": "23Na", "quadrupole_coupling_size_MHz": 2.87, "highest_NQR_line_MHz": 1.57}, "Na2": {"Vzz_1e21_V_per_m2": -0.83, "asymmetry": 0.97, "Vzz_axis": "at 13° to its shortest bond (to P)", "isotope": "23Na", "quadrupole_coupling_size_MHz": 2.09, "highest_NQR_line_MHz": 1.2}, "Na3": {"Vzz_1e21_V_per_m2": -0.45, "asymmetry": 0.23, "Vzz_axis": "at 73° to its shortest bond (to P)", "isotope": "23Na", "quadrupole_coupling_size_MHz": 1.12, "highest_NQR_line_MHz": 0.567}, "Na4": {"Vzz_1e21_V_per_m2": 0.91, "asymmetry": 0.74, "Vzz_axis": "at 79° to its shortest bond (to P)", "isotope": "23Na", "quadrupole_coupling_size_MHz": 2.28, "highest_NQR_line_MHz": 1.24}, "Ca1": {"Vzz_1e21_V_per_m2": 2.24, "asymmetry": 0.59, "isotope": "43Ca", "quadrupole_coupling_size_MHz": 2.21, "highest_NQR_line_MHz": 0.456}, "Ca2": {"Vzz_1e21_V_per_m2": -1.59, "asymmetry": 0.77, "isotope": "43Ca", "quadrupole_coupling_size_MHz": 1.57, "highest_NQR_line_MHz": 0.315}, "Si": {"Vzz_1e21_V_per_m2": -0.98, "asymmetry": 0.78}, "P1": {"Vzz_1e21_V_per_m2": 6.16, "asymmetry": 0.12}, "P2": {"Vzz_1e21_V_per_m2": 6.2, "asymmetry": 0.15}, "P3": {"Vzz_1e21_V_per_m2": 4.63, "asymmetry": 0.17}, "P4": {"Vzz_1e21_V_per_m2": 6.21, "asymmetry": 0.06}}}, "structure": {"cell": {"a": 9.124, "b": 15.721, "c": 6.974, "beta": 92}, "sites": [["Na", "4a", 0, 0.0721, 0], ["Na", "4a", 0.0819, 0.4246, 0.5467], ["Na", "4a", 0.0821, 0.2346, 0.7079], ["Na", "4a", 0.2957, 0.3544, 0.0244], ["Ca", "4a", 0.0011, 0.2623, 0.2087], ["Ca", "4a", 0.2867, 0.025, 0.7038], ["Si", "4a", 0.2946, 0.1663, 0.3198], ["P", "4a", 0.0859, 0.0967, 0.408], ["P", "4a", 0.2872, 0.302, 0.423], ["P", "4a", 0.2936, 0.162, 0.9917], ["P", "4a", 0.494, 0.095, 0.4417]], "relaxed_in": "r²SCAN", "starting_structure": "a calculated one from the Materials Project"}, "ground_state": {"method": "r²SCAN", "program": "dft", "energy_above_hull_meV_per_atom": 0, "magnetic_order": "none"}, "notes_on_the_results": {"notes": ["Where the asymmetry is near 1, Vzz's sign and axis say little."]}, "run_times": {"this_property": ["r²SCAN single point with electric field gradients (22 atoms, 80 k-points): 11 s on 16 vCPUs (Intel Xeon)."]}}